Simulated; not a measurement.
{"formula": "Rb2PtTeS", "space_group": "Imm2", "property": "orbital make-up of the electronic states", "method": {"name": "r²SCAN+rVV10, with Löwdin's projections of the states", "program": "our DFT code", "known_error": "In our tests on 61 crystals, our DFT code and VASP agreed within 0.05 eV on a centre and 1 point on a share nine times in ten, but another choice of orbitals often changes a share by 10 to 60% of itself, and typically moves a centre by 0.1 eV, or by 0.3 for an early metal's d and 0.7 for a metal's p."}, "notes": ["Our DFT code projects the states on free atoms' orbitals, made orthogonal by Löwdin's method, and our own script averages over energy, so counts and shares are approximate.", "A shell's centre is the mean energy of the middle 80% of its filled states, over all its element's atoms, and its marks are the means around their 10% and 90% points. Its count includes its share of the bonds, so a formally empty shell has one too.", "Energies are from the valence-band top, and states are counted down to −12 eV, or −17 for Rb 4p, Te 5s, Te 5p and S 3p. A shell may have gaps between its marks, so its centre is a mean and needn't be a level. Weight in a distant band can pull a mark far out, and the centre too.", "The shares of the highest filled and the lowest empty state are means over any states that are degenerate with them. Those within 0.3 eV can differ, since a flatter band nearby can outweigh that state.", "The rest of the states lies in shells that aren't named, such as most elements' outer s, or in no orbital, as between the atoms. Most metals' empty p shells aren't projected on, so their neighbours' counts and shares take in part of that weight.", "These states are calculated without spin–orbit coupling, which would split Pt 5d, Rb 4p and Te 5p.", "The remaining notes are on the crystal's structure and ground state.", "The gap in r²SCAN+rVV10 is typically 20 to 30% too narrow, by our tests.", "With spin–orbit coupling a gap in r²SCAN+rVV10 is usually too narrow, so it needn't be nearer the real one than the gap without."], "structure": {"cell": {"a": 3.804, "b": 10.296, "c": 7.684}, "sites": [["Rb", "4d", 0, 0.1927, 0], ["Pt", "2a", 0, 0, 0.4509], ["Te", "2b", 0, 0.5, 0.184], ["S", "2b", 0, 0.5, 0.7564]], "relaxed_in": "r²SCAN+rVV10", "starting_structure": "a calculated one from the Open Quantum Materials Database"}, "values": {"filled_shells": {"Rb 4p": {"electrons_per_atom": 6.0, "centre_eV": -11.55, "lower_mark_eV": -12.0, "upper_mark_eV": -11.2}, "Pt 5d": {"electrons_per_atom": 9.0, "centre_eV": -2.54, "lower_mark_eV": -4.7, "upper_mark_eV": -0.7}, "Te 5s": {"electrons_per_atom": 1.8, "centre_eV": -11.01, "lower_mark_eV": -12.2, "upper_mark_eV": -8.5}, "Te 5p": {"electrons_per_atom": 4.7, "centre_eV": -2.44, "lower_mark_eV": -4.9, "upper_mark_eV": -0.5}, "S 3p": {"electrons_per_atom": 4.9, "centre_eV": -2.68, "lower_mark_eV": -5.0, "upper_mark_eV": -0.5}}, "shares_within_0.3_eV_of_the_valence_band_top_percent": {"Pt 5d": 40, "Te 5p": 28, "S 3p": 26, "the rest": 6}, "shares_within_0.3_eV_of_the_conduction_band_bottom_percent": {"Pt 5d": 34, "Te 5p": 24, "S 3p": 18, "Te 5s": 4, "the rest": 20}, "shares_of_the_highest_filled_state_percent": {"Pt 5d": 38, "Te 5p": 31, "S 3p": 28, "the rest": 4}, "shares_of_the_lowest_empty_state_percent": {"Pt 5d": 35, "Te 5p": 21, "S 3p": 17, "Te 5s": 5, "the rest": 23}}, "ground_state": {"method": "r²SCAN+rVV10", "program": "our DFT code", "energy_above_hull_meV_per_atom": 42, "magnetic_order": "none"}, "notes_on_the_results": {"notes": ["The highest energy at which Rb 4p holds most of the states is −11.25 eV, and the next band begins 0.20 eV above that."]}, "run_times": {"this_property": ["Our DFT code, r²SCAN+rVV10 single point with density of states (5 atoms, 8×8×8 k-mesh, 16×16×16 k-mesh for the density of states): 45 s on 16 vCPUs (Intel Xeon)."]}}